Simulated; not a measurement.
{"formula": "TlTaBr6", "space_group": "C2/c", "property": "effective masses", "method": {"name": "r²SCAN+rVV10 without spin–orbit coupling or phonons, as the bare bands' conductivity masses, averaged over each edge's carriers at 300 K", "program": "The DFT code and BoltzTraP2 26.3.1", "known_error": "In our tests against HSE06 with spin–orbit coupling, r²SCAN's mean masses were 8% off for the electrons of 12 semiconductors and 13% off for the holes of nine, which were mostly too light."}, "notes": ["A carrier's mass is the harmonic mean over directions.", "The distance to the next band is the least at one k-point, among the states within 0.1 eV of the edge.", "Spin–orbit coupling on its heavy atoms can change the masses markedly.", "The remaining notes are on the crystal's structure and ground state.", "The gap of a halide in r²SCAN+rVV10 is typically 25 to 35% too narrow, by our tests.", "With spin–orbit coupling a gap in r²SCAN+rVV10 is usually too narrow, so it needn't be nearer the real one than the gap without."], "values": {"electron_mass_mₑ": 1.5, "electron_masses_by_direction_mₑ": {"at 13° from [101]": 0.93, "along b": 1.7, "at 17° from [10−1]": 3.2}, "electron_density_of_states_mass_mₑ": 1.5, "effective_density_of_conduction_states_at_300_K_per_cm3": 4.8e+19, "conduction_bottom_at": "Γ", "distance_to_the_next_conduction_band_eV": 0.14, "hole_mass_mₑ": 1.6, "hole_masses_by_direction_mₑ": {"at 21° from [10−1]": 1.1, "along b": 1.7, "at 16° from [101]": 2.6}, "hole_density_of_states_mass_mₑ": 1.8, "effective_density_of_valence_states_at_300_K_per_cm3": 6e+19, "valence_top_at": "Γ", "distance_to_the_next_valence_band_eV": 0.1}, "structure": {"cell": {"a": 10.331, "b": 8.988, "c": 11.11, "beta": 87.27}, "sites": [["Tl", "4e", 0, 0.0208, 0.25], ["Ta", "4c", 0.25, 0.25, 0], ["Br", "8f", 0.0267, 0.3232, 0.0762], ["Br", "8f", 0.1855, 0.2852, 0.7852], ["Br", "8f", 0.1848, 0.0207, 0.4958]], "relaxed_in": "r²SCAN+rVV10", "starting_structure": "a calculated one from the Alexandria database"}, "ground_state": {"method": "r²SCAN+rVV10", "program": "dft", "energy_above_hull_meV_per_atom": 0, "magnetic_order": "none"}, "run_times": {"this_property": ["r²SCAN+rVV10 single point with band energies, 6 runs (16 atoms, 18 k-points): from 10 s (bands at 33 k-points) to 47 s (bands at 320 k-points) on 16 vCPUs (Intel Xeon), summing to 2.8 min.", "BoltzTraP2, band interpolation and Boltzmann transport (16 atoms, 12 bands, 536 irreducible k-points): 14 s on 4 vCPUs (AMD EPYC).", "Together these used 46 vCPU-minutes."]}}